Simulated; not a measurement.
{"formula": "NpCr2Ge2", "space_group": "Immm", "property": "Bader charges", "method": {"name": "r²SCAN, with Bader's analysis of the density", "program": "our DFT code", "known_error": "In our tests on over 100 crystals, our DFT code's and VASP's mean charges of an element differed by 0.01 e in the median, and by about 0.3 e at most, in perchlorates, where our DFT code's match a calculation with all the electrons."}, "notes": ["A Bader charge is not an oxidation state: in a salt it's usually smaller, and in an alloy it also counts how the atoms share the space.", "Our own script averages the atoms' charges, and gives any maximum of the density on a bond between two like atoms of a non-metal or metalloid to those atoms.", "Electrons between the atoms, as in an electride, count as an atom's unless the density has a maximum there.", "The values leave out spin–orbit coupling.", "The remaining notes are on the crystal's structure and ground state.", "A partly filled 5f shell has several states in r²SCAN, and a calculation can end in one that is up to 0.1 eV per atom above the lowest, with another gap and another ranking of the magnetic orders. In our tests, r²SCAN's volumes for metals with moments on uranium, plutonium or americium ran from 6% too small to 15% too large. An order of the 5f electrons can distort a crystal far more here than it really does: in our tests it strained a cubic one by 3.5%.", "The ground state's moments on neptunium are the spins alone, without the orbital moments that spin–orbit coupling brings. The real moments on neptunium, and their order, may be quite different, and in many such metals they vanish.", "DFT can miss strong correlation in the 5f bands of neptunium, so the real states at the Fermi level may be quite different.", "r²SCAN can give a metal moments that are too large, or that the real one lacks, and can choose the wrong order.", "r²SCAN's large moments on Cr made several metals' volumes over 5% too large in our tests."], "caution": "The crystal's structure or ground state is in some doubt; see the notes after the results.", "structure": {"cell": {"a": 3.899, "b": 4.177, "c": 11.285}, "sites": [["Np", "2a", 0, 0, 0], ["Cr", "4j", 0.5, 0, 0.2436], ["Ge", "4i", 0, 0, 0.3876]], "relaxed_in": "r²SCAN", "starting_structure": "a calculated one from the Materials Project"}, "values": {"mean_charges_e": {"Np": 1.4, "Cr": 0.48, "Ge": -1.18}, "mean_basin_volumes_Å3": {"Np": 21.7, "Cr": 13.8, "Ge": 21.3}}, "ground_state": {"method": "r²SCAN", "program": "our DFT code", "energy_above_hull_meV_per_atom": 0, "magnetic_order": "antiferromagnetic", "kind_of_order_is_decided_in_this_method": false}, "notes_on_the_results": {"notes": ["The remaining notes are on the crystal's structure and ground state.", "The crystal's relaxation began in space group I4/mmm with 5 atoms in the primitive cell, and didn't keep that symmetry.", "The magnetic order is undecided, since the states that were compared may fill their orbitals differently.", "An earlier run with moments ended about 17 meV per atom below the ground state that is given, in a state of the electrons that the final runs didn't find again. So the crystal's energy is probably too high by about that, and the differences between its magnetic orders are in doubt."]}, "run_times": {"this_property": ["Our DFT code, r²SCAN single point with Bader charges (10 atoms, 486 k-points, spin-polarised): 50 s on 16 vCPUs (AMD EPYC)."]}}